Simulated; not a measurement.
{"formula": "LaAu5", "space_group": "F-43m", "property": "electric field gradients and quadrupole couplings", "method": {"name": "r²SCAN", "program": "dft", "known_error": "These runs use's own PAW data, which differ from the ground state's."}, "notes": ["The gradients are for atoms at rest. Vzz is the tensor's principal value of largest size. A coupling is the size of eQVzz/h, for the isotope's tabulated quadrupole moment Q (Stone, IAEA, INDC(NDS)-0833, 2021). A site's number counts its element's sites in the structure's order.", "Spin–orbit coupling is left out, which can move the gradients at and beside Au. In our tests it moved some heavy elements' by next to nothing, and Bi's in Bi₂Se₃ by over half."], "caution": "The crystal's structure or ground state is in some doubt; see the notes after the results.", "values": {"sites": {"La": {"Vzz_1e21_V_per_m2": 0.0}, "Au1": {"Vzz_1e21_V_per_m2": 0.0}, "Au2": {"Vzz_1e21_V_per_m2": -23.7, "asymmetry": 0.0, "Vzz_axis": "along ⟨111⟩", "isotope": "197Au", "quadrupole_coupling_size_MHz": 313, "highest_NQR_line_MHz": 157}}}, "structure": {"cell": {"a": 7.88}, "sites": [["La", "4a", 0, 0, 0], ["Au", "4c", 0.25, 0.25, 0.25], ["Au", "16e", 0.6243, 0.6243, 0.6243]], "relaxed_in": "r²SCAN", "starting_structure": "a calculated one from the Alexandria database"}, "ground_state": {"method": "r²SCAN", "program": "dft", "energy_above_hull_meV_per_atom": 25, "magnetic_order": "none"}, "notes_on_the_results": {"notes": ["By Löwdin's projections in the DFT code, Au2's d orbitals hold 9.68 electrons, and dxy + dx²−y² − (dxz + dyz)/2 − dz² is +0.02, with z along the axis of Vzz. These counts move charge from anions to cations, so they compare only between sites with like neighbours, and to about 0.03 electron. A positive imbalance makes Vzz more positive, but uneven p orbitals, which aren't counted, often outweigh it.", "The gradient at Au2 is less sure than the known error says. Those of linear gold(I) were 11 to 38% too small, and those of square-planar gold(III) up to 1.9 mm/s off, most of all where the measured one is near zero.", "The remaining notes are on the crystal's structure and ground state.", "Learned potentials relaxed some other structures of this formula and put them higher, and DFT didn't calculate them, so one may still be lower."]}, "run_times": {"this_property": ["r²SCAN single point with electric field gradients (6 atoms, 15×15×15 k-mesh): 26 s on 4 vCPUs (Intel Xeon).", "r²SCAN single point with electric field gradients on a coarser k-mesh as a check (6 atoms, 12×12×12 k-mesh): 12 s on 4 vCPUs (Intel Xeon).", "r²SCAN single point (6 atoms, 9×9×9 k-mesh): 15 s on 4 vCPUs (AMD EPYC).", "Together these used 3.5 vCPU-minutes."]}}